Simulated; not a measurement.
{"formula": "ZnTe", "space_group": "P6_3mc", "property": "point defect", "of": {"defect": "Te on Zn's site", "site": ["Zn", "2b", "1/3", "2/3", 0.7499]}, "method": {"name": "r²SCAN+rVV10 supercell at one k-point, searched from several starting structures in PBEsol, corrected for its size, and set against HSE06's band edges", "program": "VASP 6.6.1, with our DFT code for the band edges and the permittivity, and pydefect 0.10.1 for the correction"}, "notes": ["Charges from +4 to −2 were calculated, in a supercell of 112 atoms whose images lie 11.4 Å apart. There, at one mean-value k-point, away from Γ, VASP relaxed 31 defect structures with PBEsol, and then, with r²SCAN+rVV10, the best at each charge that the defect held. A relaxation stops, often at its first step in the second functional, once it is predicted to gain under 4 meV more in the first or 8 meV in the second, and that gain is counted. One that runs out of steps may have up to 50 meV left. The size correction (after Kumagai and Oba) uses a static permittivity of 10.2 to 10.3 by axis. Of three sites it is on the one that is lowest at a charge of +4, by 0.09 and 0.09 eV in PBEsol. Its other charges were started only there, and on another site its levels may differ. Of the four sites that Zn has, only three were calculated.", "The remaining notes are on the crystal's structure and ground state.", "A crystal with this formula and space group has been made, but this one began from another, predicted structure, and needn't have the same arrangement of atoms.", "The gap in r²SCAN+rVV10 is typically 20 to 30% too narrow, by our tests.", "With spin–orbit coupling a gap in r²SCAN+rVV10 is usually too narrow, so it needn't be nearer the real one than the gap without."], "caution": "Some of these results are doubtful; see the notes after them.", "structure": {"cell": {"a": 4.297, "c": 28.127}, "sites": [["Zn", "2a", 0, 0, 0], ["Zn", "2b", "1/3", "2/3", 0.1248], ["Zn", "2b", "1/3", "2/3", 0.3752], ["Zn", "2b", "1/3", "2/3", 0.7499], ["Te", "2a", 0, 0, 0.0936], ["Te", "2b", "1/3", "2/3", 0.2184], ["Te", "2b", "1/3", "2/3", 0.4687], ["Te", "2b", "1/3", "2/3", 0.8438]], "relaxed_in": "r²SCAN+rVV10", "starting_structure": "a guess, made by putting other elements into another crystal's structure, and relaxing or resizing it with learned potentials"}, "values": {"host_band_gap_eV": 2.33, "stable_charges": [2, 1, 0, -2], "further_charges_may_be_stable": true, "transition_levels": [{"charges": "+2/+1", "above_valence_band_eV": 0.17, "below_conduction_band_eV": 2.16}, {"charges": "+1/0", "above_valence_band_eV": 0.48, "below_conduction_band_eV": 1.84}, {"charges": "0/-2", "above_valence_band_eV": 1.43, "below_conduction_band_eV": 0.9}], "formation_energy_with_fermi_level_at_valence_band_top_eV": {"+2": 1.14, "+1": 1.31, "0": 1.79, "-1": 3.29, "-2": 4.64}, "formation_energy_with_fermi_level_in_mid_gap_eV": 1.79, "growth_for_these_energies": {"favours_the_defect": "most", "chemical_potentials_from_elements_at_0_K_eV": {"Te": 0.0, "Zn": -1.06}, "in_equilibrium_with": ["elemental Te"]}, "opposite_growth": {"chemical_potentials_from_elements_at_0_K_eV": {"Te": -1.06, "Zn": 0.0}, "in_equilibrium_with": ["elemental Zn"], "adds_to_formation_energy_eV": 2.13}, "unpaired_electrons": {"+2": 0, "+1": 1, "0": 0, "-2": 0}, "capture_of_a_carrier": {"charge_before": -2, "captures": "hole", "zero_phonon_line_eV": 1.36, "relaxation_energy_eV": 0.36, "mean_phonon_energy_meV": 14, "huang_rhys_factor": 26.0, "classical_barrier_to_nonradiative_capture_eV": 0.7, "emission_peak_if_radiative_eV": 1.0, "emission_width_at_300_K_eV": 0.32}}, "ground_state": {"method": "r²SCAN+rVV10", "program": "our DFT code", "energy_above_hull_meV_per_atom": 0, "magnetic_order": "none"}, "notes_on_the_results": {"notes": ["Aligned by the mean electrostatic potential, HSE06's valence-band top lies 0.26 eV below r²SCAN+rVV10's, and its conduction-band bottom 0.22 eV above r²SCAN+rVV10's, whose gap is 1.85 eV with the supercell's settings. These values leave out spin–orbit coupling, which narrows the ground state's gap by 0.27 eV. Unless it is said below, a deep level stays put while those edges move, so its depth changes by that edge's shift.", "The level (0/−2) takes more than one electron at once, but there the charge −1 lies 0.07 eV higher, so near that a negative U isn't shown.", "At a charge of +2, it has 4 Te at 2.94 to 2.98 Å, where Zn had 4 Te at 2.64 Å. At a charge of +1, with one unpaired electron and 81% of the atoms' spin on two Te, it has 4 Te at 2.90 to 3.34 Å, where Zn had 4 Te at 2.64 Å, and lies 0.7 Å off the site. At a charge of 0, it has 3 Te at 2.89 Å, where Zn had 4 Te at 2.64 Å (of which 1 Te is now 3.64 Å away), and lies 1.0 Å off the site. At a charge of −2, it has 1 Zn at 2.58 Å and 2 Te at 2.76 to 2.99 Å, where Zn had 4 Te at 2.64 Å (of which 2 Te are now 3.61 to 3.64 Å away), and lies 1.6 Å off the site, and one Te atom has moved 1.2 Å away from the defect's site.", "At a charge of −2 the defect can capture a hole from the valence-band top, which frees 1.36 eV. The atoms then move, by 8.3 amu^½ Å in mass-weighted distance, and give 0.36 eV to phonons, so the emission peaks at 1.00 eV. By the forces that set off that motion, the phonons' mean energy is 14 meV, and so the Huang–Rhys factor is 26. That makes the band 0.17 eV wide at half its height in the cold, and 0.32 eV at 300 K. The two states' parabolas cross 0.70 eV up, which is the classical barrier to capture without light. Any error in HSE06's gap passes into these energies. This capture is at the level (−1/−2), 1.36 eV above the valence-band top and 0.97 eV below the conduction-band bottom. That isn't among the levels above, since the state at a charge of −1 misses being stable by 0.07 eV where it comes nearest. In that state, with one unpaired electron and 69% of the atoms' spin on two Te, it has 3 Te at 2.82 to 3.26 Å and 1 Zn at 3.00 Å, where Zn had 4 Te at 2.64 Å (of which 1 Te is now 3.63 Å away), and lies 1.3 Å off the site, and one Te atom has moved 0.9 Å away from the defect's site. Stiff modes rule the phonons' mean energy, so the Huang–Rhys factor is a lower bound. In our tests in GaN, this method's emission peaks were 0.15 to 0.9 eV too low.", "That near the valence-band top, and at so high a charge, (+2/+1) may not lie in the gap at all, given the error of the correction for the cell's size.", "The level (+2/+1) lies inside r²SCAN's own valence band, and would leave the gap if it moved with that edge to HSE06's. Only the nearest neighbours are listed, so longer bonds may be left out.", "Another form of this crystal is 1 meV per atom lower, so this one may be unstable to a distortion that this supercell can't hold."], "on_the_method": {"known_error": "This sort of defect wasn't checked systematically, but donors' levels deeper than 0.1 eV were 0.4 eV from measured ones on average, and anion vacancies' 0.6 eV; formation energies were 0.5 eV off for Schottky and Frenkel pairs, nearly all in halides, and a like calculation of neutral oxygen vacancies was 0.8 eV off."}}, "run_times": {"this_property": ["Our DFT code, r²SCAN single point, 2 runs (16 atoms): 14 s (27 k-points) and 42 s (162 k-points) on 4 vCPUs (AMD EPYC).", "Our DFT code, r²SCAN single point with band energies (16 atoms, 27 k-points, bands at 32 k-points): 18 s on 16 vCPUs (AMD EPYC).", "Our DFT code, r²SCAN single point with band energies (16 atoms, 27 k-points, bands at 3 k-points): 12 s on 4 vCPUs (AMD EPYC).", "Our DFT code, HSE06 single point with band energies (16 atoms, 27 k-points, bands at 1 k-point): 2.3 min on 16 vCPUs (Intel Xeon).", "Our DFT code, r²SCAN single point with band energies (16 atoms, 49 k-points, bands at 4 k-points): 15 s on 4 vCPUs (Intel Xeon).", "Our DFT code, r²SCAN DFPT Γ-point phonons, permittivity and Born charges with their ground state (16 atoms, 49 k-points, 200-point k-mesh for the density and further k-points of its own for the field's response): 2.6 min on 16 vCPUs (Intel Xeon).", "pydefect, finite-size charge corrections, 30 runs: 2 to 4 s each on 4 vCPUs (AMD EPYC), summing to 80 s.", "Its runs, timed or not, include those on the perfect crystal, and any on an element, but not those behind its hull of competing phases."]}}